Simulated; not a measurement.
{"formula": "Zr2S", "space_group": "Pnnm", "property": "pair of antisites", "of": {"defect": "S and Zr on each other's sites", "ends_as": "another defect, in which an exchanged atom lies far from the site that it was given", "charge": 0}, "method": {"name": "r²SCAN supercell, relaxed in a fixed cell", "program": "dft", "known_error": "It wasn't checked against measurement; in seven tests a larger cell changed it by up to 0.34 eV, and may change it by more where the two atoms aren't neighbours or leave their sites."}, "notes": ["Two nearby atoms of unlike elements, from among S and Zr, were exchanged in a supercell of 108 atoms that repeats every 10.6 Å, and all atoms were relaxed in the fixed cell.", "An element's sites are numbered in the order in which the structure lists them."], "structure": {"cell": {"a": 12.366, "b": 15.341, "c": 3.542}, "sites": [["Zr", "4g", 0.0335, 0.1095, 0], ["Zr", "4g", 0.0863, 0.5817, 0], ["Zr", "4g", 0.2981, 0.7043, 0], ["Zr", "4g", 0.3438, 0.475, 0], ["Zr", "4g", 0.3745, 0.9191, 0], ["Zr", "4g", 0.4247, 0.2511, 0], ["S", "4g", 0.0772, 0.2907, 0], ["S", "4g", 0.1808, 0.8483, 0], ["S", "4g", 0.2531, 0.0792, 0]], "relaxed_in": "r²SCAN", "starting_structure": "a calculated one from the Materials Project"}, "values": {"energy_to_exchange_two_nearby_atoms_eV": 2.65}, "ground_state": {"method": "r²SCAN", "program": "dft", "energy_above_hull_meV_per_atom": 0, "magnetic_order": "none"}, "notes_on_the_results": {"notes": ["The cheapest pair that stays exchanged is S1–Zr5 (2.72 Å), whose exchange takes 2.65 eV.", "The exchanged S ends 1.4 Å from the site that it was given, so the energy is that of what the swap turns into, and not of a plain pair of antisites. The distances that shorten by 0.4 Å or more, to under 3.6 Å, are 4 S–Zr from 3.13 to 2.50 Å, 1 S–Zr from 3.97 to 2.61 Å, 1 S–Zr from 3.59 to 2.68 Å, 1 Zr–Zr from 4.34 to 3.49 Å and 1 S–Zr from 3.54 to 3.01 Å. Besides, 1 S and 1 Zr move by 1.2 to 1.4 Å.", "A learned potential (PET-OMat) gave DFT its first guesses, and found no other low minimum by pushing the atoms around this pair, leaving aside any in which it goes back. Also relaxed: S3–Zr2 (2.66 Å), 0.09 eV higher; S3–Zr4 (5.43 Å), 1.68 eV higher; S3–Zr4 (6.18 Å), 1.80 eV higher; S3–Zr4 (5.68 Å), 1.92 eV higher; S2–Zr4 (5.28 Å), 2.32 eV higher; S2–Zr5 (4.41 Å), 2.51 eV higher; S2–Zr4 (5.67 Å), 2.61 eV higher. Part of that comparison is only on the relaxation's coarser k-points. S2–Zr5 (2.63 Å), S3–Zr4 (2.67 Å), S2–Zr4 (2.65 Å) and S2–Zr1 (2.73 Å) don't count, since on relaxing one of the two atoms goes back to its own site. Further pairs were relaxed only with that potential, which puts S3–Zr5 (2.88 Å), S1–Zr4 (4.34 Å), S1–Zr3 (2.70 Å) and 11 more higher, though it can misrank them. The relaxation kept any symmetry that the pair has, which may be all that stops its atoms from going back."]}, "run_times": {"this_property": ["The learned potential PET-OMat, relaxations of a supercell with an antisite pair, 2 runs (108 atoms): 62 s (8 defect positions) and 78 s (18 defect positions) on 16 vCPUs (AMD EPYC).", "r²SCAN relaxation in a fixed cell, 14 runs (108 atoms, 8 k-points): from 95 s (6 steps) to 5.5 min (22 steps) on 16 vCPUs (AMD EPYC), summing to 41 min.", "r²SCAN single point, 29 runs: from 41 s (36 atoms, 216 k-points) to 12 min (108 atoms, 72 k-points) on 16 vCPUs (AMD EPYC), summing to 2.1 h.", "r²SCAN single point (36 atoms, 24 k-points): 36 s on 4 vCPUs (AMD EPYC).", "Together these used 45 vCPU-hours.", "Its runs, timed or not, include those on the perfect crystal."]}}